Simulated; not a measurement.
{"formula": "Ba2Co(AsO4)2", "space_group": "P-1", "property": "electric field gradients and quadrupole couplings", "method": {"name": "r²SCAN+U (U = 2.3 eV on Co)", "program": "dft", "known_error": "In our tests on 74 crystals, none a known magnet or with a U, 83 quadrupole couplings lay typically 10% from the measured ones, but small ones can be far off, and in four salts with nearly degenerate d orbitals Fe's Mössbauer splittings were mostly 1.6 to 3 times too large."}, "notes": ["The gradients are for atoms at rest. Vzz is the tensor's principal value of largest size. A coupling is the size of eQVzz/h, for the isotope's tabulated quadrupole moment Q (Stone, IAEA, INDC(NDS)-0833, 2021). A site's number counts its element's sites in the structure's order.", "The gradients are those of the magnetic state, whose order, uneven filling of the orbitals or slight distortion can give a site a gradient or an asymmetry that the structure's symmetry forbids. Where it makes a site's atoms differ, the largest is given. An NQR line leaves out the hyperfine field of that order, which would split it.", "The remaining notes are on the crystal's structure and ground state.", "In our tests on oxides, the gap in r²SCAN with a U missed measured ones by 0.5 eV on average, and was about as often too wide as too narrow.", "r²SCAN+U can choose the wrong magnetic order, or give one to a crystal that really has none."], "caution": "Some of these results are doubtful; see the notes after them.", "structure": {"cell": {"a": 4.861, "b": 5.601, "c": 7.959, "alpha": 92.07, "beta": 85.92, "gamma": 82.98}, "sites": [["Ba", "2i", 0.2026, 0.3933, 0.7264], ["Co", "1a", 0, 0, 0], ["As", "2i", 0.3593, 0.1503, 0.2229], ["O", "2i", 0.2038, 0.2891, 0.0597], ["O", "2i", 0.2548, 0.8726, 0.2163], ["O", "2i", 0.2625, 0.3307, 0.3955], ["O", "2i", 0.2888, 0.8769, 0.8018]], "relaxed_in": "r²SCAN+U (U = 2.3 eV on Co)", "starting_structure": "a calculated one from the Open Quantum Materials Database"}, "values": {"sites": {"Ba": {"Vzz_1e21_V_per_m2": 7.02, "asymmetry": 0.76, "isotope": "137Ba", "quadrupole_coupling_size_MHz": 40.0, "highest_NQR_line_MHz": 21.9}, "Co": {"Vzz_1e21_V_per_m2": -9.74, "asymmetry": 0.58, "isotope": "59Co", "quadrupole_coupling_size_MHz": 98.9, "highest_NQR_line_MHz": 20.4}, "As": {"Vzz_1e21_V_per_m2": -3.9, "asymmetry": 0.83, "Vzz_axis": "at 23° to its shortest bond (to O)", "isotope": "75As", "quadrupole_coupling_size_MHz": 29.3, "highest_NQR_line_MHz": 16.3}, "O1": {"Vzz_1e21_V_per_m2": 10.9, "asymmetry": 0.42, "isotope": "17O", "quadrupole_coupling_size_MHz": 6.74, "highest_NQR_line_MHz": 1.96}, "O2": {"Vzz_1e21_V_per_m2": 12.2, "asymmetry": 0.4, "isotope": "17O", "quadrupole_coupling_size_MHz": 7.54, "highest_NQR_line_MHz": 2.2}, "O3": {"Vzz_1e21_V_per_m2": 12.3, "asymmetry": 0.09, "isotope": "17O", "quadrupole_coupling_size_MHz": 7.62, "highest_NQR_line_MHz": 2.28}, "O4": {"Vzz_1e21_V_per_m2": 12.0, "asymmetry": 0.02, "isotope": "17O", "quadrupole_coupling_size_MHz": 7.45, "highest_NQR_line_MHz": 2.23}}}, "ground_state": {"method": "r²SCAN+U", "program": "dft", "energy_above_hull_meV_per_atom": 37, "magnetic_order": "antiferromagnetic"}, "notes_on_the_results": {"notes": ["By Löwdin's projections, As's p orbital along the axis of Vzz holds 0.68 electrons, and the two across it 0.68 each on average. These counts move charge from anions to cations, so they compare only between sites with like neighbours, and to about 0.03 electron. In our tests an imbalance of under 0.2 electron followed the gradient poorly.", "Where the asymmetry is near 1, Vzz's sign and axis say little.", "The remaining notes are on the crystal's structure and ground state.", "The crystal's relaxation moved far from the starting structure.", "The electrons with a U may settle in several states, and this is the lowest that a search found in this cell."]}, "run_times": {"this_property": ["r²SCAN+U single point with electric field gradients (26 atoms, 96 k-points, spin-polarised): 52 s on 16 vCPUs (AMD EPYC).", "r²SCAN+U single point (26 atoms, 96 k-points, spin-polarised): 77 s on 16 vCPUs (AMD EPYC).", "Together these used 34 vCPU-minutes."]}}